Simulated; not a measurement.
{"defect": "interstitial O", "place": "1.9 Å into the amorphous SiO₂ from interface 1, strained Si₀.₇₅Ge₀.₂₅(001) under SiO₂", "stack": "SiO₂ on strained Si₀.₇₅Ge₀.₂₅(001)", "series": ["interstitial O in a stack of SiO₂ on strained Si₀.₇₅Ge₀.₂₅(001), by its depth at interface 1, strained Si₀.₇₅Ge₀.₂₅(001) under SiO₂"], "model": "The clean cell has 208 atoms and is 10.9 × 10.9 Å in the plane. It repeats 18 Å of Si₀.₇₅Ge₀.₂₅ and 12 Å of amorphous SiO₂, with no vacuum. In the plane the Si₀.₇₅Ge₀.₂₅ has r²SCAN's lattice constant of Si (a = 5.444 Å). The alloy is ordered, but its atoms that bond to the film's anions are all Si, and so are those that bear H. Its band edges are those of a 16-atom cell of another order, which in r²SCAN lay within 0.06 eV (about 10% of the gap) of the mean of six random 64-atom ones. The film is one small, fully bonded network of about 2.2 g/cm³, which stands in for the glass. The channel's atoms with one, two and three bonds to O number 2, 5 and 2 at interface 1, and 2, 5 and 0 at interface 2. The cell has the bonds of a model of SiO₂ on Si(001). That is one of 48 networks that were annealed by switching bonds under a model of springs, with six H atoms on chosen sorts of site. The learned potential PET-MAD relaxed the lowest, and r²SCAN chose among eight for a low energy, a clean gap, a small field in the channel and a usual density. The cell was aged until 47 anneals and pushes with PET-MAD proposed nothing that r²SCAN put 0.01 eV lower. r²SCAN then relaxed its atoms and its period. A real interface has many local structures, and this is only one. The disorder of so small a cell leaves a built-in field of about 0.5 V/nm in the film, in HSE06, which shifts its levels with depth. The alloy's order has two planes of pure Si and two of half Ge in turn, which a trend with depth will follow. The three planes beside interface 2 have no Ge.", "method": "Plane-wave PAW DFT in our DFT code, with waves that fade out about a cutoff of 510 eV and end at 561, the one k-point (¼, ¼, ¼) and 0.01 eV of Gaussian smearing. The meta-GGA r²SCAN and the screened hybrid HSE06 each relaxed all the atoms, at a fixed lattice. The learned potential PET-MAD, which knows no charge, relaxed 78 starts near this site and proposed 16 forms. Rough neutral single points, and then the relaxed states' orbitals, suggested which charges could be stable with the Fermi level between about -1.6 and 2.5 eV on HSE06's scale below. No charge past ±4 was tried, nor past ±2 in a cell that differs from the clean one only by an O atom or an added H. r²SCAN relaxed the likeliest forms, and some that were built by rule, with the charge +2, +1, 0, −1 or −2. In each charge that it held, it also relaxed any new form among the lowest two that another learned potential found from those forms and 32 or more distortions. That search had two rounds, whose starts and forms are counted together, repeats included. The second had more and other distortions, and handed up to twice as many forms to r²SCAN. HSE06 relaxed the lowest of them and further starts, with the charge +2, +1, 0, −1 or −2. Each charge's lowest state was then solved again, in every functional, with a free spin and a search for lower electronic states. A charge counts only if it stays at the defect. Its periodic images are removed by this study's own solution of Komsa and Pasquarello's model, with a Gaussian charge and a fitted dipole between layers of calculated permittivity, lined up at the far atoms. As a check, HSE06 relaxed each state again in a cell of twice the area, without that search. A layer's band edges are calculated apart, in the same functional on a k-mesh, and lined up by the potential at its inner atoms. They are the bulk material's, and lack a thin layer's confinement, though a monolayer's are those of the lone sheet. A crystal's have r²SCAN's shift from spin–orbit coupling, which nothing else has, and a glass's lie in the tails of its bands. No energy has vibrations or temperature.", "known_errors": "Against 10 measured levels of dangling bonds at Si and SiC under SiO₂, HSE06 was 0.58 eV off on average (28% of the gap). That failed our check, as it did no better between like cases than predicting no change. On Si its +1/0 levels were on average 0.31 eV too low (28%), and its 0/−1 levels 0.13 eV too high (12%). On SiC those of a C adatom over a second-layer C, which may not be the measured centre, were 2.01 eV too high (62%). Against 46 measured levels of main-group defects in bulk crystals, placed in the middle of such stacks' channels, HSE06 gave a value for 43, and was 0.13 eV off on average (7% of the gap). That missed our marks, but beat predicting no change between like cases. Against 24 measured levels of transition metals placed likewise, HSE06 was 0.18 eV off on average (13% of the gap). That passed our check. Against 9 measured levels in insulators, which are less surely assigned, HSE06 gave a value for 7, and was 0.54 eV off on average (8% of the insulator's calculated gap), mostly too low. That missed our marks, but beat predicting no change between like cases. Against 36 measured valence offsets at insulators, HSE06 was 0.73 eV off on average (36% of their size), mostly too low. That missed our marks, but beat predicting no change between like cases. HSE06's isotropic hyperfine couplings were a median of 22% from 9 measured ones. That missed our marks, but beat predicting no change between like cases. A 4×4 k-mesh moved r²SCAN's formation energies of seven defects by up to 0.03 eV (about 1%) in a stack on Si that is 12 Å wide, and a Si vacancy's by 0.18 eV (about 5%) in one of 11 Å. The search for forms had one round unless the method says two, and it can miss a lower one, above all in a glass. After one round, a harder search put some charge over 0.1 eV lower in r²SCAN in 18 of 70 random defects, by 0.55 eV on average (19% of those formation energies) and up to 1.3. After two, a third round did so in 8 of 50 others, by 0.47 eV on average (23% of those formation energies) and up to 1.0. A state with fewer than two unpaired electrons had our DFT code's light search for lower electronic states, and its standard one lowered none of 180 such states. In 139 defects, VASP's r²SCAN levels on the same structures differed by 0.02 eV on average (0.8% of the first layer's HSE06 gap).", "notes": ["A cell of twice the area moves HSE06's energy of charge −2 by +0.22 eV, so the values aren't converged to better than that.", "The defect may have further levels in its own layer's wider gap, since a charge whose orbital lies in the bands of Si₀.₇₅Ge₀.₂₅ can't be kept on it here.", "In charge +1 it lies 0.7 Å into the amorphous SiO₂ from interface 1, strained Si₀.₇₅Ge₀.₂₅(001) under SiO₂.", "At a level outside the gap of Si₀.₇₅Ge₀.₂₅, one of the two charges would in time give its carrier to those bands. It stays at the defect here, since this thin cell's gap is wider or its own atoms hold it."], "conventions": "Edges, levels and orbitals count from each functional's own valence edge of Si₀.₇₅Ge₀.₂₅, where that layer comes nearest to the defect. A formation energy has the Fermi level there, and exchanges atoms with O₂ molecules. Atoms keep their numbers in the clean stack. The near atoms' places count from the defect's centre, with z across the layers. Each is at its periodic image nearest that, so a bond may cross the cell's edge. An IAO charge is an atom's charge in our DFT code's intrinsic atomic orbitals. A distortion includes any shift of whole layers against each other, which so small a cell can exaggerate.", "band_edges_eV": {"HSE06": {"Si₀.₇₅Ge₀.₂₅": {"valence": 0.0, "conduction": 0.91}, "amorphous SiO₂": {"valence": -3.86, "conduction": 3.61}}, "HISS": {"Si₀.₇₅Ge₀.₂₅": {"valence": 0.0, "conduction": 1.17}, "amorphous SiO₂": {"valence": -4.38, "conduction": 4.16}}, "TASK": {"Si₀.₇₅Ge₀.₂₅": {"valence": 0.0, "conduction": 0.84}, "amorphous SiO₂": {"valence": -3.67, "conduction": 4.82}}, "r²SCAN": {"Si₀.₇₅Ge₀.₂₅": {"valence": 0.0, "conduction": 0.57}, "amorphous SiO₂": {"valence": -3.26, "conduction": 3.11}}, "G₀W₀ from HSE06, in the bulk crystal, on HSE06's scale, with no like correction to the defect's levels": {"known_error": "G₀W₀'s edges aren't shown to be better than the hybrids'. It has no vertex terms or vibrations, its gap of Si is 1.41 eV, or 26% over the 1.12 measured at room temperature, and a start from r²SCAN made seven crystals' gaps 6 to 15% narrower.", "Si₀.₇₅Ge₀.₂₅": {"valence": -0.55, "conduction": 0.63}}}, "lowest held charges as the Fermi level rises through the gap of Si₀.₇₅Ge₀.₂₅": {"HSE06": ["0"], "HISS": ["0"], "TASK": ["0"], "r²SCAN": ["0"]}, "charge_transition_levels": [{"charges": "+1/0", "eV": {"HSE06": -1.58, "HISS": -1.55, "TASK": -2.08, "r²SCAN": -1.72}, "against Si₀.₇₅Ge₀.₂₅": {"under the valence edge": ["HSE06", "HISS", "TASK", "r²SCAN"]}, "in_HSE06": {"both_charges_can_be_the_lowest": true, "mass_weighted_distortion_angstrom_root_u": 14.0, "that without the shift of the whole Si₀.₇₅Ge₀.₂₅ against the rest": 12.2, "note": "The two charges differ in their bonds, so the distortion and any relaxation energy include that rebonding, which may have a barrier.", "from the edges of Si₀.₇₅Ge₀.₂₅, eV": {"over_valence": -1.58, "under_conduction": 2.49}, "from the edges of amorphous SiO₂, eV": {"over_valence": 2.28, "under_conduction": 5.19}, "at the fixed atoms of charge +1": {"vertical_level_eV": 0.13, "relaxation_energy_eV": 1.7}, "eV in a cell of twice the area": -1.54}}, {"charges": "0/−1", "eV": {"HSE06": 2.18, "HISS": 2.55, "TASK": 1.86, "r²SCAN": 1.75}, "against Si₀.₇₅Ge₀.₂₅": {"over the conduction edge": ["HSE06", "HISS", "TASK", "r²SCAN"]}, "in_HSE06": {"both_charges_can_be_the_lowest": false, "mass_weighted_distortion_angstrom_root_u": 10.5, "note": "The two charges differ in their bonds, so the distortion and any relaxation energy include that rebonding, which may have a barrier.", "from the edges of Si₀.₇₅Ge₀.₂₅, eV": {"over_valence": 2.18, "under_conduction": -1.27}, "from the edges of amorphous SiO₂, eV": {"over_valence": 6.04, "under_conduction": 1.43}, "at the fixed atoms of charge −1": {"vertical_level_eV": 0.5, "relaxation_energy_eV": 1.68}, "eV in a cell of twice the area": 2.15}}, {"charges": "0/−2", "eV": {"HSE06": 1.72, "HISS": 2.1, "TASK": 1.45}, "against Si₀.₇₅Ge₀.₂₅": {"over the conduction edge": ["HSE06", "HISS", "TASK"]}, "in_HSE06": {"both_charges_can_be_the_lowest": true, "mass_weighted_distortion_angstrom_root_u": 13.2, "note": "The two charges differ in their bonds, so the distortion and any relaxation energy include that rebonding, which may have a barrier.", "from the edges of Si₀.₇₅Ge₀.₂₅, eV": {"over_valence": 1.72, "under_conduction": -0.81}, "from the edges of amorphous SiO₂, eV": {"over_valence": 5.58, "under_conduction": 1.89}, "eV in a cell of twice the area": 1.8}}, {"charges": "−1/−2", "eV": {"HSE06": 1.26, "HISS": 1.65, "TASK": 1.03}, "against Si₀.₇₅Ge₀.₂₅": {"over the conduction edge": ["HSE06", "HISS", "TASK"]}, "in_HSE06": {"both_charges_can_be_the_lowest": false, "mass_weighted_distortion_angstrom_root_u": 3.8, "from the edges of Si₀.₇₅Ge₀.₂₅, eV": {"over_valence": 1.26, "under_conduction": -0.34}, "from the edges of amorphous SiO₂, eV": {"over_valence": 5.12, "under_conduction": 2.36}, "at the fixed atoms of charge −2": {"relaxation_energy_eV": 0.3}, "eV in a cell of twice the area": 1.44}}], "U = E(q+1) + E(q−1) − 2E(q), in eV, by q": {"0": {"HSE06": 3.76, "HISS": 4.11, "TASK": 3.94, "r²SCAN": 3.47}, "−1": {"HSE06": -0.92, "HISS": -0.9, "TASK": -0.83}}, "charge_states": [{"charge": "+1", "formation_energy_eV": {"HSE06": -2.74, "HISS": -3.16, "r²SCAN": -2.69}, "in_HSE06": {"net_spin_moment_mu_B": 1, "atoms": [{"atom": "O209", "bonds_angstrom": {"Si125": 1.696, "Si105": 1.698, "Ge103": 2.2}, "bond_angles_degrees": [94.4, 124.6, 138.7], "iao_charge": -0.85}, {"atom": "Ge103", "bonds_angstrom": {"O209": 2.2, "Si96": 2.295, "Ge95": 2.358}, "bond_angles_degrees": [110.3, 115.3, 119.6], "iao_charge": 0.27, "iao_charge_in_the_clean_stack": -0.24}, {"atom": "Si105", "bonds_angstrom": {"O200": 1.612, "O174": 1.623, "O209": 1.698, "Si100": 2.378}, "bond_angles_degrees": [99.1, 101.6, 109.3, 110.0, 116.7, 120.1], "iao_charge": 1.41, "iao_charge_in_the_clean_stack": 1.06}, {"atom": "Si125", "bonds_angstrom": {"O201": 1.6, "O191": 1.614, "O152": 1.617, "O209": 1.696}, "bond_angles_degrees": [104.5, 105.9, 108.9, 111.4, 112.6, 113.4], "iao_charge": 1.84, "iao_charge_in_the_clean_stack": 1.51}], "new_bonds_angstrom": {"Ge103–O209": 2.2, "Si105–O209": 1.7, "Si125–O209": 1.7}, "broken_bonds_angstrom": {"Ge103–Si105": 2.88, "Ge103–Si125": 3.46}, "largest_move_of_a_host_atom_angstrom": {"within 5 Å": 1.06, "beyond": 0.27}, "hirshfeld_spins": {"Ge103": 0.39, "Si100": 0.08, "Si96": 0.07, "Ge95": 0.07}, "hyperfine_couplings_MHz": [{"atom": "Ge103", "isotope": "Ge-73", "isotropic": -151.8, "principal_values": [-200.2, -127.9, -127.2]}, {"atom": "H106", "isotope": "H-1", "isotropic": 130.5, "principal_values": [129.2, 130.1, 132.1]}, {"atom": "Si105", "isotope": "Si-29", "isotropic": -94.1, "principal_values": [-104.4, -89.3, -88.4]}, {"atom": "Si100", "isotope": "Si-29", "isotropic": -69.0, "principal_values": [-74.8, -69.2, -63.1]}], "localised_orbitals": [{"eV": 0.05, "spin": "down", "filling": 0.0, "share_on_the_near_atoms": 0.63, "largest_shares": {"Ge103": 0.34, "Si96": 0.07, "Ge95": 0.07, "Si100": 0.06}}], "included_correction_for_periodic_images_eV": 0.05, "near_atoms_angstrom": {"Si125": [0.33, -1.24, -0.3], "O209": [-0.63, -0.12, -1.15], "O201": [0.19, -1.08, 1.28], "O191": [1.84, -0.88, -0.73], "Si105": [-1.95, 0.91, -0.86], "O174": [-1.44, 2.28, -0.16], "O200": [-2.8, 0.05, 0.2], "O152": [-0.15, -2.7, -0.8], "Si137": [-0.49, -1.31, 2.75], "Si131": [3.05, 0.22, -0.74], "O196": [2.53, 1.54, -1.51], "O198": [-1.97, -0.69, 2.63], "Ge103": [-0.86, -0.08, -3.34], "Si117": [-2.97, 0.26, 1.81], "O179": [1.84, 2.23, 1.99], "Si135": [-1.83, 2.97, 1.28], "O206": [-2.6, 1.81, 2.13], "Si96": [0.99, 0.84, -4.32], "Si100": [-3.15, 1.84, -2.68], "Ge95": [-1.84, -2.01, -4.28]}}, "change of HSE06's formation energy in a cell of twice the area, eV": 0.03}, {"charge": "0", "formation_energy_eV": {"HSE06": -4.31, "HISS": -4.72, "r²SCAN": -4.41}, "in_HSE06": {"net_spin_moment_mu_B": 0, "atoms": [{"atom": "O209", "bonds_angstrom": {"Si125": 1.614, "Si105": 1.614}, "bond_angles_degrees": [137.7], "iao_charge": -0.93}, {"atom": "Si100", "bonds_angstrom": {"H106": 1.486, "Si92": 2.305, "Ge93": 2.353, "Ge103": 2.41}, "bond_angles_degrees": [98.9, 104.4, 108.0, 108.2, 112.8, 122.8], "iao_charge": 0.14, "iao_charge_in_the_clean_stack": 0.06}, {"atom": "Si105", "bonds_angstrom": {"O209": 1.614, "O200": 1.633, "O174": 1.646, "Ge103": 2.32}, "bond_angles_degrees": [105.8, 106.0, 107.1, 112.1, 112.5, 112.8], "iao_charge": 1.44, "iao_charge_in_the_clean_stack": 1.06}, {"atom": "Ge103", "bonds_angstrom": {"Si105": 2.32, "Si96": 2.359, "Ge95": 2.403, "Si100": 2.41}, "bond_angles_degrees": [85.8, 101.9, 108.2, 112.5, 118.0, 128.7], "iao_charge": -0.19, "iao_charge_in_the_clean_stack": -0.24}, {"atom": "Si125", "bonds_angstrom": {"O209": 1.614, "O201": 1.615, "O191": 1.627, "O152": 1.638}, "bond_angles_degrees": [102.1, 104.5, 108.9, 113.2, 113.7, 113.9], "iao_charge": 1.84, "iao_charge_in_the_clean_stack": 1.51}], "new_bonds_angstrom": {"Si100–Ge103": 2.41, "Si105–O209": 1.61, "Si125–O209": 1.61}, "broken_bonds_angstrom": {"Si100–Si105": 3.22, "Ge103–Si125": 4.08}, "largest_move_of_a_host_atom_angstrom": {"within 5 Å": 1.4, "beyond": 0.49}, "included_correction_for_periodic_images_eV": 0.0, "near_atoms_angstrom": {"O209": [0.0, 0.0, 0.0], "Si125": [0.75, -1.42, 0.12], "Si105": [-1.29, 0.6, -0.75], "O191": [2.21, -1.1, -0.52], "O201": [0.81, -1.71, 1.71], "O200": [-2.59, -0.07, -0.02], "O174": [-1.36, 2.21, -0.39], "O152": [-0.04, -2.65, -0.61], "O198": [-1.69, -0.91, 2.31], "Si117": [-2.72, 0.1, 1.59], "O196": [2.37, 1.44, -1.52], "Si131": [3.13, 0.24, -0.72], "Si137": [-0.32, -1.56, 2.87], "Ge103": [-1.24, 0.21, -3.04], "O206": [-2.37, 1.65, 1.95], "Si135": [-1.71, 2.86, 1.07], "O179": [1.95, 2.29, 2.04], "Si96": [0.67, 0.91, -4.23], "H106": [-3.53, 2.07, -1.79], "Si100": [-3.05, 1.81, -3.17], "Ge95": [-1.89, -1.76, -4.24], "Ge93": [-1.86, 3.62, -4.08], "Si92": [-4.71, 0.69, -4.32]}}, "change of HSE06's formation energy in a cell of twice the area, eV": 0.07, "higher_forms_without_the_electronic_search": {"r²SCAN": [{"eV_higher": 0.83, "net_spin_moment_mu_B": 0, "new_bonds_angstrom": {"Ge103–O209": 1.82, "Si125–O209": 1.59}, "broken_bonds_angstrom": {"Ge103–Si125": 3.25}}, {"eV_higher": 0.93, "net_spin_moment_mu_B": 0, "new_bonds_angstrom": {"Si105–O209": 1.67, "Si125–O209": 1.67}, "broken_bonds_angstrom": {"Ge103–Si105": 3.62, "Ge103–Si125": 2.99}}, {"eV_higher": 1.32, "net_spin_moment_mu_B": 0, "new_bonds_angstrom": {"Ge103–O209": 2.18, "Si105–O209": 1.84, "Si125–O209": 1.64}, "broken_bonds_angstrom": {"Ge103–Si125": 3.39}}]}}, {"charge": "−1", "formation_energy_eV": {"HSE06": -2.13, "HISS": -2.16, "r²SCAN": -2.66}, "in_HSE06": {"net_spin_moment_mu_B": 1, "atoms": [{"atom": "O209", "bonds_angstrom": {"Si125": 1.609, "Si105": 1.713}, "bond_angles_degrees": [138.9], "iao_charge": -0.94}, {"atom": "Ge103", "bonds_angstrom": {"Si96": 2.321, "Ge95": 2.373, "Si105": 2.432}, "bond_angles_degrees": [105.5, 115.5, 119.3], "iao_charge": -0.19, "iao_charge_in_the_clean_stack": -0.24}, {"atom": "Si125", "bonds_angstrom": {"O209": 1.609, "O201": 1.629, "O191": 1.63, "O152": 1.648}, "bond_angles_degrees": [105.5, 106.1, 107.5, 108.1, 112.1, 117.0], "iao_charge": 1.8, "iao_charge_in_the_clean_stack": 1.51}], "new_bonds_angstrom": {"Si105–O209": 1.71, "Si125–O209": 1.61}, "broken_bonds_angstrom": {"Ge103–Si125": 3.23}, "largest_move_of_a_host_atom_angstrom": {"within 5 Å": 0.82, "beyond": 0.41}, "hirshfeld_spins": {"Ge103": 0.45, "Si100": 0.11}, "hyperfine_couplings_MHz": [{"atom": "Si100", "isotope": "Si-29", "isotropic": -219.6, "principal_values": [-246.0, -208.2, -204.6]}, {"atom": "Ge103", "isotope": "Ge-73", "isotropic": -35.6, "principal_values": [-86.6, -10.4, -9.8]}, {"atom": "Si87", "isotope": "Si-29", "isotropic": -31.2, "principal_values": [-38.0, -28.3, -27.2]}, {"atom": "Si105", "isotope": "Si-29", "isotropic": 12.8, "principal_values": [3.7, 16.0, 18.7]}], "localised_orbitals": [{"eV": 0.64, "spin": "up", "filling": 1.0, "share_on_the_near_atoms": 0.47, "largest_shares": {"Ge103": 0.34, "Si100": 0.13, "Si105": 0.05}}], "included_correction_for_periodic_images_eV": 0.05, "near_atoms_angstrom": {"O209": [-0.27, 0.09, -0.07], "Si125": [0.59, -1.26, 0.07], "Si105": [-1.56, 0.71, -1.02], "O191": [2.07, -0.97, -0.54], "O201": [0.74, -1.51, 1.67], "O152": [-0.08, -2.64, -0.55], "O174": [-1.44, 2.3, -0.46], "O200": [-2.77, -0.02, -0.13], "Ge103": [-0.5, -0.47, -2.86], "O198": [-1.79, -0.9, 2.25], "Si117": [-2.79, 0.12, 1.48], "Si137": [-0.4, -1.48, 2.82], "Si131": [3.12, 0.25, -0.73], "O196": [2.47, 1.51, -1.52], "O206": [-2.41, 1.66, 1.89], "Si135": [-1.75, 2.87, 1.02], "O179": [1.92, 2.28, 2.01], "Si96": [0.8, 0.84, -4.26], "Ge95": [-1.83, -1.8, -4.3]}}, "change of HSE06's formation energy in a cell of twice the area, eV": 0.04}, {"charge": "−2", "formation_energy_eV": {"HSE06": -0.87, "HISS": -0.51}, "in_HSE06": {"net_spin_moment_mu_B": 0, "atoms": [{"atom": "O209", "bonds_angstrom": {"Si125": 1.607, "Si105": 1.746}, "bond_angles_degrees": [135.6], "iao_charge": -0.94}, {"atom": "Ge103", "bonds_angstrom": {"Si96": 2.331, "Ge95": 2.395, "Si105": 2.482}, "bond_angles_degrees": [98.5, 106.8, 109.1], "iao_charge": -0.36, "iao_charge_in_the_clean_stack": -0.24}, {"atom": "Si125", "bonds_angstrom": {"O209": 1.607, "O191": 1.634, "O201": 1.644, "O152": 1.651}, "bond_angles_degrees": [103.1, 104.0, 105.5, 108.8, 114.8, 119.0], "iao_charge": 1.78, "iao_charge_in_the_clean_stack": 1.51}], "new_bonds_angstrom": {"Si105–O209": 1.75, "Si125–O209": 1.61}, "broken_bonds_angstrom": {"Ge103–Si125": 3.03}, "largest_move_of_a_host_atom_angstrom": {"within 5 Å": 0.87, "beyond": 0.48}, "localised_orbitals": [{"eV": 1.03, "spin": "up", "filling": 1.0, "share_on_the_near_atoms": 0.47, "largest_shares": {"Ge103": 0.31, "Si100": 0.14, "Si105": 0.08}}, {"eV": 1.18, "spin": "down", "filling": 0.98, "share_on_the_near_atoms": 0.41, "largest_shares": {"Ge103": 0.27, "Si100": 0.12, "Si105": 0.07}}], "included_correction_for_periodic_images_eV": 0.07, "near_atoms_angstrom": {"O209": [-0.25, 0.06, -0.02], "Si125": [0.62, -1.29, 0.09], "Si105": [-1.5, 0.66, -1.09], "O191": [2.13, -1.0, -0.46], "O201": [0.77, -1.52, 1.71], "O174": [-1.4, 2.26, -0.49], "O200": [-2.72, -0.06, -0.17], "O152": [-0.05, -2.71, -0.43], "Ge103": [-0.24, -0.68, -2.75], "O198": [-1.78, -0.94, 2.24], "Si117": [-2.75, 0.09, 1.43], "Si137": [-0.39, -1.51, 2.81], "Si131": [3.13, 0.25, -0.72], "O196": [2.44, 1.49, -1.52], "O206": [-2.38, 1.62, 1.86], "Si135": [-1.74, 2.83, 0.98], "O179": [1.93, 2.28, 2.01], "Si96": [0.74, 0.83, -4.23], "Ge95": [-1.79, -1.71, -4.27]}}, "change of HSE06's formation energy in a cell of twice the area, eV": 0.22}], "to_add_to_HSE06's_formation_energies_eV": {"with O from amorphous SiO₂ that is in equilibrium with the element Si": 4.29}, "charges_tried_and_not_held": {"HSE06": {"+2": "a hole lay in the stack's own filled states, wholly or in part"}, "r²SCAN": {"+2": "a hole lay in the stack's own filled states, wholly or in part", "−2": "an electron lay in the stack's own empty states, wholly or in part"}}, "agreement_of_the_functionals": {"formation_energies_of_one_sign": "4 of 4"}, "run_times": ["r²SCAN relaxation in our DFT code, 24 runs (208 to 209 atoms): 37 to 683 s each on 16 vCPUs (AMD EPYC, AMD EPYC 9755, Intel Xeon).", "search of the defect's forms with the learned potential PET-MAD, 2 runs (209 atoms): 293 to 375 s each on 16 vCPUs (Intel Xeon).", "r²SCAN single point with a search for lower states in our DFT code, 6 runs (208 to 209 atoms): 97 to 1,808 s each on 16 vCPUs (AMD EPYC, AMD EPYC 9755, Intel Xeon).", "r²SCAN rough single points on the proposed forms in our DFT code, 3 runs (209 atoms): 50 to 86 s each on 16 vCPUs (AMD EPYC, Intel Xeon 6975P-C).", "relaxations with a learned potential, and not DFT, 8 runs (209 atoms): 6 to 19 s each on one shared H100.", "HSE06 relaxation in our DFT code, 6 runs (208 to 209 atoms): 221 to 1,005 s each on 16 vCPUs (AMD EPYC, Intel Xeon).", "HSE06 single point with a search for lower states in our DFT code (208 atoms): 34 s on one H100.", "HSE06 single point with a search for lower states in our DFT code, 8 runs (209 atoms): 513 to 1,566 s each on 32 vCPUs (AMD EPYC, AMD EPYC 9755, Intel Xeon).", "HISS single point with a search for lower states in our DFT code, 4 runs (209 atoms): 496 to 3,314 s each on 32 vCPUs (AMD EPYC, AMD EPYC 9755, Intel Xeon).", "HISS single point with a search for lower states in our DFT code (208 atoms): 58 s on one H200.", "TASK single point with a search for lower states in our DFT code, 5 runs (208 to 209 atoms): 91 to 641 s each on 16 vCPUs (AMD EPYC, AMD EPYC 9755, Intel Xeon).", "HSE06 relaxation in our DFT code (416 atoms): 40 s on one H200.", "HSE06 relaxation in our DFT code, 2 runs (417 atoms): 61 to 65 s each on one H100.", "HSE06 relaxation in our DFT code, 2 runs (417 atoms): 676 to 702 s each on 32 vCPUs (AMD EPYC)."]}